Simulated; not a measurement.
{"formula": "MnRhPtIn", "space_group": "I-4m2", "property": "magnetocrystalline anisotropy and orbital moments", "method": {"name": "r²SCAN with spin–orbit coupling, in the projected form, by second variation, summed by tetrahedra", "program": "dft", "known_error": "On 20 ferromagnetic metals in our tests, given their measured structures and orders, it had the measured easy direction for 16 and the anisotropy constant within a factor of two for 10, but another order can reverse its sign. r²SCAN has no unique form for spins that can tilt. On 60 random magnets with small cells, in the DFT code but with smearing, older PAW data and coarser k-meshes, the spin–orbit part in its multicollinear form, which we trust less, differed from the projected form's by a median of 21%, and had the other sign for 6. In the projected form, second variation came within 10% of self-consistent runs for 56 of the 58 of those that had both."}, "notes": ["With so heavy an element, second variation can be a third off a self-consistent result.", "The remaining notes are on the crystal's structure and ground state.", "r²SCAN can give a metal moments that are too large, or that the real one lacks, and can choose the wrong order."], "caution": "The crystal's structure or ground state is in some doubt; see the notes after the results.", "values": {"anisotropy_constant_MJ_per_m3": 2.29, "anisotropy_energy_meV_per_magnetic_atom": 0.9, "easy_axis": "c", "direction_is_clear_of_the_k_point_error": true, "orbital_moments_μB": {"spins along c": {"Mn": 0.028, "In": -0.002}, "spins along a": {"Mn": 0.024, "In": 0.001}}}, "structure": {"cell": {"a": 4.217, "c": 7.055}, "sites": [["Mn", "2a", 0, 0, 0], ["Rh", "2c", 0, 0.5, 0.25], ["Pt", "2d", 0, 0.5, 0.75], ["In", "2b", 0, 0, 0.5]], "relaxed_in": "r²SCAN", "starting_structure": "a calculated one from the Alexandria database"}, "ground_state": {"method": "r²SCAN", "program": "dft", "energy_above_hull_meV_per_atom": 35, "magnetic_order": "antiferromagnetic"}, "notes_on_the_results": {"notes": ["In the calculated order, spins are parallel out to 4.22 Å, and opposed in all of the Mn–Mn pairs at 4.62 Å and in none at 5.96 Å. The real crystal's pattern can be another.", "Spin–orbit coupling is added to the collinear state by second variation. In r²SCAN the spin moments within atomic spheres are Mn ±4.09 μB.", "The easy axis is c. Spins at right angles to it, along a, cost 0.90 meV per magnetic atom more, so K = 2.29 MJ/m³, to within about 0.05 from the k-points and how they are summed.", "In meV per magnetic atom, the energy along a less that along c is made of +0.93 from spin–orbit coupling in second variation with smearing, +0.03 from removing the smearing and −0.06 from the dipolar fields between the atoms (without a sample's shape). Half the change in each element's spin–orbit energy is Mn −0.21, Rh +0.23, Pt +0.84, In +0.06. That splits what two elements cause together equally between them, and would add up to the first part if second order were exact.", "Orbital moments are means over a site's atoms, projected on orthogonalised (Löwdin) atomic orbitals, in second variation, and positive where parallel to the atom's spin.", "The dipolar part is summed over the spin density of the run without spin–orbit coupling. It leaves out each atom's field on itself, taking an atom to be all the points that lie nearest to it.", "In its projected form, r²SCAN sees the spin density only along the direction that is being tested, so a tilt of the spins away from that direction has no exchange field.", "The finest k-mesh has 11,664 points. The directions' energies are summed on it by tetrahedra, which have no smearing but converge more slowly with the k-mesh. The density, the spin and orbital moments and the elements' shares have a Gaussian smearing of 0.1 eV. The PAW data and the cutoff, of 627 eV, are the defaults of the DFT code.", "The anisotropy is for 0 K, and includes the dipolar energy. We haven't tested the orbital moments against measurements. The anisotropy belongs to the distorted crystal, and can be quite different in space group F-43m, with which the relaxation began.", "The remaining notes are on the crystal's structure and ground state.", "The crystal's relaxation began in space group F-43m with 4 atoms in the primitive cell, and didn't keep that symmetry.", "Against the structure on which the magnetic orders were first compared, the lowest one's relaxation strains the crystal by up to 11.0%."]}, "run_times": {"this_property": ["r²SCAN single point (8 atoms, 432 k-points, spin-polarised): 64 s on 4 vCPUs (Intel Xeon).", "NumPy and SciPy, dipolar sum over the spin density: 8 s on 4 vCPUs (Intel Xeon).", "r²SCAN single point with force-theorem magnetic anisotropy, continued from the converged state, 2 runs (8 atoms, 432 k-points, spin-polarised): 10 min (3,456-point k-mesh for the non-self-consistent bands) and 26 min (11,664-point k-mesh for the non-self-consistent bands) on 4 vCPUs (Intel Xeon).", "Together these used 2.5 vCPU-hours."]}}